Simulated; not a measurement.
{"formula": "NaBiWMoO8", "space_group": "I-4", "property": "relaxed structure and formation energy", "method": {"name": "r²SCAN", "program": "dft", "known_error": "On oxides and halides in our tests, it missed measured formation enthalpies by 0.07 eV per atom and volumes by 1% on average. Its competing phases and elements may have used any of our builds. Put on one zero, their energies agreed within 0.13 meV per atom in nine of ten, but about one magnetic run in fifty ended in another state."}, "notes": ["A learned potential took the relaxation's first steps, and DFT finished it. No distortion of lower symmetry was looked for, except any that an order of spins or orbitals brings, so the crystal may be unstable against one.", "The values with spin–orbit coupling rest on a further run, with no atom moved. All the others leave it out. In our tests on four compounds of Pb, formation energies lay 0.12 eV per atom below measured enthalpies on average without the coupling, and 0.03 below with it.", "The hull is built from a list of measured and predicted phases of these elements, in the same method. Most of those were relaxed by a learned potential and then loosely by DFT, which in a few left the potential's cell as it was.", "In our tests the cohesive energies of 22 transition metals missed by 0.4 eV per atom on average, and a compound carries its elements' errors in proportion.", "Without spin–orbit coupling, which lowers free atoms of Tl, Pb, Bi and Po, the cohesive energy is too high.", "A label such as O1 counts that element's sites, in the structure's order.", "Our list of phases has no other structure of this formula, so none was compared.", "With spin–orbit coupling a gap in r²SCAN is usually too narrow, so it needn't be nearer the real one than the gap without."], "structure": {"cell": {"a": 5.268, "c": 11.432}, "sites": [["Na", "2a", 0, 0, 0], ["Bi", "2c", 0, 0.5, 0.25], ["W", "2b", 0, 0, 0.5], ["Mo", "2d", 0, 0.5, 0.75], ["O", "8g", 0.148, 0.2399, 0.4128], ["O", "8g", 0.1559, 0.7392, 0.833]], "relaxed_in": "r²SCAN", "before_relaxation": {"source": "a calculated one from the Open Quantum Materials Database", "space_group": "I-4", "cell": {"a": 5.249, "c": 11.363}, "sites": [["Na", "2a", 0, 0, 0], ["Bi", "2c", 0, 0.5, 0.25], ["W", "2b", 0, 0, 0.5], ["Mo", "2d", 0, 0.5, 0.75], ["O", "8g", 0.1546, 0.2411, 0.412], ["O", "8g", 0.1582, 0.7409, 0.8353]]}}, "values": {"formation_energy_eV_per_atom": -2.105, "energy_above_hull_meV_per_atom": 0, "cohesive_energy_eV_per_atom": 5.41, "band_gap_eV": 2.96, "gap_is_direct": false, "least_direct_gap_eV": 3.44, "density_g_per_cm3": 6.7, "volume_Å3_per_atom": 13.22, "magnetic_order": "none", "formation_energy_with_spin_orbit_eV_per_atom": -2.053, "band_gap_with_spin_orbit_eV": 2.63, "least_direct_gap_with_spin_orbit_eV": 3.14, "dimensions_of_bonding": 3, "is_polar": false, "nearest_neighbours_Å": {"Mo–O": 1.78, "W–O": 1.79, "Bi–O": 2.44, "Na–O": 2.49}, "neighbours": {"Na": "8 O (4 at 2.49 and 4 at 2.51 Å) [NaO₈ triangular dodecahedron]", "Bi": "8 O (4 at 2.44 and 4 at 2.46 Å) [BiO₈ triangular dodecahedron]", "W": "4 O at 1.79 Å [WO₄ tetrahedron]", "Mo": "4 O at 1.78 Å [MoO₄ tetrahedron, angles 107 to 116°]", "O1": "1 W at 1.79 Å, 1 Bi at 2.44 Å and 1 Na at 2.51 Å", "O2": "1 Mo at 1.78 Å, 1 Bi at 2.46 Å and 1 Na at 2.49 Å"}, "shortest_distances_of_other_pairs_Å": {"Na–W": 3.73, "Bi–Mo": 3.73, "Na–Bi": 3.89, "Na–Mo": 3.89, "Bi–W": 3.89, "W–Mo": 3.89}, "lowest_mixture_of_other_formulas": [{"formula": "NaBiMo2O8", "space_group": "I-4", "share_of_atoms": 0.5, "formation_energy_eV_per_atom": -2.047, "structure_is_from": "the Materials Project"}, {"formula": "NaBiW2O8", "space_group": "I-4", "share_of_atoms": 0.5, "formation_energy_eV_per_atom": -2.162, "structure_is_from": "the Materials Project"}], "energy_above_that_mixture_meV_per_atom": -1}, "measured": ["Measured on NaBiMoWO8 (alloy, I41/a): band gap 3.24 eV (optical absorption)."], "notes_on_the_results": {"notes": ["Through its 8 O, Na shares edges with 4 Bi, and corners with 4 W and 4 Mo. Through its 8 O, Bi shares edges with 4 Na, and corners with 4 W and 4 Mo. Through its 4 O, W shares corners with 4 Na and 4 Bi. Through its 4 O, Mo shares corners with 4 Na and 4 Bi.", "The formation energy is relative to bcc Na, rhombohedral Bi, bcc W, bcc Mo and O₂ molecules.", "No moments survive from a start with parallel spins.", "The band gap is indirect, from the zone-boundary point k = (0.5, 0.5, 0.5) to a point near k = (0.5, 0.03, 0). The least direct gap lies at the zone-boundary point k = (0.5, 0, 0.5). Here k is in the reciprocal axes of the conventional cell.", "Without spin–orbit coupling, a wide gap in r²SCAN of an oxide of Bi is typically within about 10% of the measured edge of absorption."]}, "run_times": {"relaxation_and_ground_state": ["The learned potential PET-MAD, first guess at the structure, which DFT may not use (12 atoms): 12 s on 4 vCPUs (Intel Xeon).", "r²SCAN single point, 3 runs (12 atoms): from 11 s (36 k-points) to 25 s (245 k-points) on 4 vCPUs (Intel Xeon), summing to 52 s.", "r²SCAN relaxation (12 atoms, 75 k-points, 5 steps): 16 s on 4 vCPUs (Intel Xeon).", "r²SCAN single point with band energies, 3 runs (12 atoms, 75 k-points): from 18 s (bands at 15 k-points) to 38 s (bands at 82 k-points) on 4 vCPUs (Intel Xeon), summing to 83 s.", "r²SCAN+SOC single point with band energies, 2 runs (12 atoms, 36 k-points): 13 s (bands at 11 k-points) and 16 s (with a search for the band edges over many further k-points) on 16 vCPUs (Intel Xeon).", "Together these used 19 vCPU-minutes."]}}